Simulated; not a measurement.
{"material": "amorphous SiO₂/largely crystalline HfO₂ with an oxide layer of 75% Mg and 25% Ba", "family": "dipole layers between amorphous silica and largely crystalline hafnia", "design": {"dopant": "Mg", "codopant": "Ba", "share": 25}, "added_cations_1e14_per_cm2": {"Ba": 1.81, "Mg": 5.44}, "method": "Learned potentials made this structure. NEP89 quenched the two films, and PET-MAD relaxed them, and then, with every mass set to 25 u, melted the middle of the stack at 5000 K, held it at 3200 K for 4.5 ps, cooled it to 1400 K in 9 ps and then to 100 K, and relaxed it. r²SCAN at 500 eV (PAW, Γ point, dipole correction) then relaxed it for up to 12 steps, towards 0.12 eV/Å. Atoms tagged 0 stayed where the potentials put them, and those tagged 2 moved as one body. The undoped stacks' and crystalline oxides' values were calculated beforehand in the DFT code, with the same PAW files. A threshold shift is the vacuum step of a blank, which is the same stack with a layer of HfO₂, less this stack's.", "check_against_measurements": "This method missed its check: for six elements, differences between mean shifts were 0.32 V off, where 0.25 was allowed and predicting no change gives 0.44. That supports a large change's direction, and not its size. The other quantities are unchecked. No measured shift was compared for Ba.", "limits": "There is no silicon channel, gate metal or fixed charge, and the layer was put at the interface by hand. The potentials have no explicit long-range electrostatics. PET-MAD's energies favour large dipoles more than r²SCAN's do, so it probably exaggerates differences between layers. The slab's free faces can set its gap. The melt's height is fixed by an assumed volume for each oxide, which the added thickness mostly repeats.", "note": "This is one small glass. Its step scatters from glass to glass by 0.6 to 1.2 V, depending on the layer, so only the mean of many is a prediction. A state's shares are as the DFT code divides it among the atoms, and another division would give other shares.", "zero_of_the_shifts": "The blank only adds HfO₂ to HfO₂, which should shift nothing, yet its vacuum step lies 0.26 ± 0.05 V from that of the stack with no layer, for an unknown cause. So the zero of these shifts is unsure by about that much, and those from the blank were mostly more negative than the measured ones.", "threshold_shift_of_all_cells_V": {"mean": -0.705, "standard_error": 0.079, "cells": 128, "mean_from_the_stack_with_no_layer": -0.441}, "r2SCAN": {"vacuum_step_hafnia_less_silica_eV": -0.361, "slab_gap_eV": 3.888, "highest_filled_state_shares": {"O": 0.96, "Si": 0.0, "Hf": 0.03, "Ba": 0.0, "Mg": 0.01}, "lowest_empty_state_shares": {"O": 0.4, "Si": 0.01, "Hf": 0.57, "Ba": 0.01, "Mg": 0.01}, "threshold_shift_V": -0.59, "largest_force_left_eV_per_angstrom": 0.096, "dopants": {"Ba": {"effective_coordination_number": 5.81, "oxygen_bond_angstrom": 2.758, "share_of_its_oxygens_on_Si": 0.46, "share_of_its_oxygens_on_Hf": 0.54}, "Mg": {"effective_coordination_number": 4.28, "oxygen_bond_angstrom": 2.02, "share_of_its_oxygens_on_Si": 0.55, "share_of_its_oxygens_on_Hf": 0.59}}, "Si_O_Si_bridges": 43, "oxygens_on_one_Si": 10, "O_O_bonds": 0}, "structure_from_the_learned_potentials": {"cell_angstrom": [10.5, 10.5, 28.0], "elements": "O O O O Si O O Si O O O Si O O Si O O Si O O O O O O O O O O Si O Si O Si O O Si O Si O O O O Si O Si O O Si O O Si Si Si O O Si O O O O O Si Si O Si Si O Si Si Si O O O O O O O O O O Hf Hf Hf Hf Hf O Hf O O Hf Hf O O O O O O O O Hf O O O Hf Hf O Hf O O Hf Hf O Hf O O Hf O O O O O O Hf O O Hf Hf Hf O O Hf Hf Hf O Hf O O O O O O O O O O O O O O O O O Ba Mg Mg Mg Mg Ba Mg Mg", "tags": "0100001010110000100011001011011001110111011010101010100011111110001101102121212122212111221212222211221212211112222121111221121121112222111112211111111111111111", "positions_angstrom": [[1.927, 1.31, 7.454], [8.344, 9.492, 12.329], [3.949, 4.829, 5.683], [0.362, 1.265, 5.333], [1.901, 1.433, 5.821], [4.692, 8.739, 5.199], [6.937, 6.749, 12.127], [2.369, 4.428, 5.813], [1.486, 1.809, 12.259], [0.579, 6.617, 7.257], [0.587, 4.143, 11.638], [5.601, 7.218, 13.131], [9.398, 4.539, 7.034], [5.057, 4.369, 7.884], [8.849, 8.543, 5.879], [2.846, 0.21, 5.307], [0.54, 9.563, 11.852], [0.757, 1.27, 8.571], [10.086, 7.746, 5.158], [2.122, 8.178, 5.678], [8.892, 1.276, 11.102], [10.216, 6.61, 11.913], [7.41, 8.107, 5.246], [7.438, 3.297, 8.259], [5.436, 2.82, 9.962], [5.612, 6.641, 6.493], [4.757, 7.952, 9.42], [2.305, 8.121, 10.55], [5.364, 5.053, 6.453], [8.541, 4.834, 11.117], [4.573, 2.931, 11.364], [6.166, 9.104, 7.317], [8.04, 3.655, 6.782], [3.115, 3.654, 11.146], [0.023, 5.25, 9.379], [8.86, 8.28, 9.058], [9.86, 1.13, 7.766], [1.941, 1.397, 13.88], [4.075, 1.391, 11.468], [1.028, 2.459, 9.676], [2.357, 2.89, 5.26], [8.105, 9.62, 9.623], [7.413, 5.962, 10.742], [6.804, 4.389, 5.972], [1.599, 2.984, 11.133], [1.598, 4.3, 7.269], [4.324, 9.441, 11.493], [5.981, 8.136, 6.009], [6.526, 0.515, 11.383], [1.528, 5.65, 5.058], [4.998, 0.244, 10.882], [9.491, 1.085, 6.179], [6.104, 3.9, 9.0], [8.904, 10.156, 5.727], [3.611, 9.394, 7.505], [0.962, 7.053, 5.74], [5.664, 3.25, 12.506], [10.359, 8.223, 9.609], [8.045, 7.047, 9.735], [1.128, 10.411, 9.405], [6.255, 5.203, 9.964], [8.037, 10.419, 11.027], [3.907, 8.052, 10.812], [8.875, 8.168, 7.453], [4.966, 9.235, 8.396], [0.256, 5.11, 7.772], [4.32, 7.023, 12.032], [10.156, 5.294, 10.994], [3.306, 9.262, 5.905], [0.964, 9.127, 10.38], [5.126, 0.064, 9.281], [8.444, 2.309, 5.959], [2.57, 6.553, 22.88], [2.607, 10.408, 19.282], [2.565, 1.304, 22.882], [9.226, 0.196, 19.112], [6.067, 8.993, 22.938], [9.514, 5.552, 19.14], [4.314, 1.343, 20.928], [3.795, 4.582, 16.866], [9.568, 5.182, 21.408], [4.318, 2.596, 22.512], [0.819, 7.845, 22.51], [9.576, 4.074, 17.393], [7.816, 7.846, 22.51], [8.217, 2.445, 16.96], [1.057, 6.447, 18.712], [3.022, 2.474, 18.907], [7.817, 1.346, 20.927], [0.818, 2.595, 22.511], [1.014, 1.712, 18.762], [2.568, 8.994, 22.942], [2.518, 2.748, 14.606], [0.819, 4.067, 21.122], [0.814, 1.345, 20.926], [2.568, 3.745, 22.94], [9.566, 6.55, 22.88], [7.815, 6.596, 20.925], [0.551, 8.278, 17.958], [9.479, 9.483, 17.566], [6.066, 6.552, 22.88], [9.568, 3.741, 22.933], [2.886, 7.341, 17.958], [2.57, 10.432, 21.413], [7.52, 9.983, 14.359], [6.067, 1.303, 22.882], [6.067, 5.182, 21.409], [3.227, 8.481, 15.718], [0.84, 0.24, 17.369], [7.483, 6.372, 18.566], [4.229, 4.149, 18.753], [7.817, 9.319, 21.122], [6.068, 10.432, 21.412], [9.568, 8.99, 22.933], [6.068, 3.744, 22.937], [7.773, 1.71, 18.805], [4.315, 6.593, 20.923], [0.619, 5.536, 17.057], [8.222, 1.394, 13.742], [8.136, 8.133, 18.018], [5.975, 5.157, 19.306], [4.317, 4.067, 21.123], [4.317, 7.844, 22.51], [8.033, 5.374, 16.917], [2.527, 5.151, 19.34], [7.818, 2.596, 22.511], [3.973, 6.639, 16.307], [4.438, 0.968, 18.757], [4.318, 9.317, 21.123], [10.186, 3.72, 15.393], [1.639, 4.209, 15.725], [2.389, 9.313, 17.495], [9.569, 10.432, 21.41], [0.821, 9.318, 21.124], [2.568, 5.182, 21.41], [7.817, 4.068, 21.121], [3.921, 0.123, 17.044], [9.601, 2.743, 19.051], [6.259, 0.24, 19.257], [8.23, 7.966, 14.579], [1.048, 3.096, 17.404], [9.568, 1.3, 22.883], [0.816, 6.593, 20.926], [2.954, 0.18, 13.962], [0.452, 0.949, 14.345], [5.82, 6.847, 17.12], [8.774, 10.337, 15.937], [5.744, 8.731, 13.674], [2.488, 5.884, 15.014], [6.014, 0.434, 15.131], [5.503, 6.268, 14.445], [5.654, 2.596, 18.341], [5.591, 2.872, 15.314], [4.371, 9.967, 15.048], [10.158, 0.715, 12.547], [8.772, 7.628, 12.757], [7.164, 6.744, 15.66], [1.777, 7.984, 13.568], [7.442, 2.3, 12.187], [9.416, 1.769, 15.321]]}, "structure_after_r2SCAN": {"cell_angstrom": [10.5, 10.5, 28.0], "elements": "O O O O Si O O Si O O O Si O O Si O O Si O O O O O O O O O O Si O Si O Si O O Si O Si O O O O Si O Si O O Si O O Si Si Si O O Si O O O O O Si Si O Si Si O Si Si Si O O O O O O O O O O Hf Hf Hf Hf Hf O Hf O O Hf Hf O O O O O O O O Hf O O O Hf Hf O Hf O O Hf Hf O Hf O O Hf O O O O O O Hf O O Hf Hf Hf O O Hf Hf Hf O Hf O O O O O O O O O O O O O O O O O Ba Mg Mg Mg Mg Ba Mg Mg", "tags": "0100001010110000100011001011011001110111011010101010100011111110001101102121212122212111221212222211221212211112222121111221121121112222111112211111111111111111", "positions_angstrom": [[1.927, 1.31, 7.454], [8.393, 9.448, 12.198], [3.949, 4.829, 5.683], [0.362, 1.265, 5.333], [1.901, 1.433, 5.821], [4.692, 8.739, 5.199], [7.024, 6.681, 12.046], [2.369, 4.428, 5.813], [1.511, 1.652, 12.092], [0.579, 6.617, 7.257], [0.627, 4.055, 11.636], [5.671, 7.132, 13.001], [9.398, 4.539, 7.034], [5.057, 4.369, 7.884], [8.849, 8.543, 5.879], [2.846, 0.21, 5.307], [0.55, 9.451, 11.81], [0.757, 1.27, 8.571], [10.086, 7.746, 5.158], [2.122, 8.178, 5.678], [8.932, 1.208, 10.916], [10.224, 6.514, 11.856], [7.41, 8.107, 5.246], [7.438, 3.297, 8.259], [5.4, 2.753, 9.895], [5.612, 6.641, 6.493], [4.794, 7.924, 9.37], [2.337, 8.089, 10.46], [5.364, 5.053, 6.453], [8.57, 4.696, 11.072], [4.626, 2.908, 11.348], [6.166, 9.104, 7.317], [8.04, 3.655, 6.782], [3.149, 3.595, 11.128], [0.055, 5.198, 9.373], [8.864, 8.211, 9.044], [9.86, 1.13, 7.766], [1.983, 1.166, 13.689], [4.163, 1.369, 11.556], [1.045, 2.481, 9.622], [2.357, 2.89, 5.26], [8.027, 9.51, 9.559], [7.472, 5.859, 10.692], [6.804, 4.389, 5.972], [1.643, 2.915, 11.091], [1.598, 4.3, 7.269], [4.343, 9.396, 11.447], [5.981, 8.136, 6.009], [6.561, 0.479, 11.332], [1.528, 5.65, 5.058], [5.018, 0.218, 10.886], [9.491, 1.085, 6.179], [6.088, 3.858, 8.986], [8.904, 10.156, 5.727], [3.611, 9.394, 7.505], [0.962, 7.053, 5.74], [5.793, 3.284, 12.386], [10.369, 8.197, 9.569], [8.117, 6.91, 9.659], [1.13, 10.407, 9.398], [6.263, 5.137, 9.966], [8.041, 10.376, 10.916], [3.935, 8.015, 10.752], [8.875, 8.168, 7.453], [4.966, 9.235, 8.396], [0.256, 5.11, 7.772], [4.376, 6.956, 11.928], [10.182, 5.182, 10.976], [3.306, 9.262, 5.905], [0.986, 9.089, 10.331], [5.094, 0.067, 9.276], [8.444, 2.309, 5.959], [2.633, 6.25, 22.522], [2.682, 10.117, 18.937], [2.629, 1.001, 22.525], [9.304, -0.129, 18.789], [6.131, 8.69, 22.581], [9.587, 5.269, 18.815], [4.378, 1.04, 20.571], [3.924, 4.354, 16.563], [9.632, 4.879, 21.051], [4.381, 2.294, 22.155], [0.882, 7.542, 22.153], [9.66, 3.875, 17.124], [7.88, 7.543, 22.153], [8.254, 2.336, 16.662], [1.162, 6.222, 18.396], [3.082, 2.193, 18.571], [7.88, 1.043, 20.57], [0.881, 2.292, 22.154], [1.088, 1.436, 18.417], [2.632, 8.691, 22.585], [2.62, 2.504, 14.364], [0.883, 3.764, 20.765], [0.877, 1.042, 20.569], [2.632, 3.442, 22.583], [9.63, 6.247, 22.523], [7.878, 6.293, 20.568], [0.627, 7.992, 17.532], [9.548, 9.207, 17.221], [6.129, 6.25, 22.523], [9.631, 3.438, 22.576], [2.965, 7.112, 17.677], [2.634, 10.129, 21.056], [7.549, 9.963, 14.192], [6.131, 1.001, 22.525], [6.131, 4.879, 21.052], [3.374, 8.238, 15.428], [0.901, -0.032, 17.033], [7.537, 6.113, 18.286], [4.292, 3.86, 18.441], [7.881, 9.016, 20.765], [6.131, 10.13, 21.055], [9.632, 8.687, 22.576], [6.132, 3.441, 22.58], [7.863, 1.398, 18.454], [4.379, 6.291, 20.566], [0.729, 5.288, 16.771], [8.31, 1.333, 13.545], [8.211, 7.846, 17.631], [6.057, 4.838, 18.962], [4.381, 3.764, 20.766], [4.381, 7.541, 22.153], [8.093, 5.155, 16.604], [2.594, 4.873, 18.986], [7.882, 2.294, 22.154], [4.08, 6.41, 16.038], [4.515, 0.696, 18.412], [4.381, 9.014, 20.766], [10.264, 3.576, 15.076], [1.722, 3.982, 15.419], [2.458, 9.061, 17.168], [9.633, 10.129, 21.053], [0.885, 9.015, 20.766], [2.632, 4.879, 21.053], [7.881, 3.766, 20.764], [3.972, -0.121, 16.714], [9.678, 2.433, 18.724], [6.33, -0.052, 18.897], [8.345, 7.955, 14.481], [1.089, 2.82, 17.061], [9.631, 0.997, 22.526], [0.88, 6.29, 20.568], [2.911, -0.116, 13.723], [0.489, 0.785, 14.181], [5.886, 6.638, 16.933], [8.733, 10.314, 15.807], [5.844, 8.64, 13.523], [2.593, 5.656, 14.73], [6.021, 0.413, 14.871], [5.592, 6.168, 14.294], [5.719, 2.312, 17.992], [5.984, 2.907, 15.212], [4.426, 9.838, 14.781], [10.151, 0.613, 12.42], [8.85, 7.612, 12.667], [7.287, 6.709, 15.523], [1.802, 7.773, 13.42], [7.558, 2.322, 12.02], [9.512, 1.658, 15.12]]}, "run_times": ["melt and quench of 2 cells with the learned potential PET-MAD, 64 runs (160 atoms): 1,922 to 4,741 s each on 4 vCPUs (AMD EPYC, Intel Xeon).", "r²SCAN relaxation, 128 runs (160 atoms): 96 to 1,049 s each on 16 vCPUs (AMD EPYC, Intel Xeon).", "HSE06 single point, 4 runs (160 atoms): 416 to 700 s each on 16 vCPUs (AMD EPYC, Intel Xeon)."]}